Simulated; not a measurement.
{"formula": "Ba2YbBiO6", "space_group": "R-3", "property": "altermagnetism and spin splitting", "method": {"name": "r²SCAN", "program": "dft", "known_error": "Its classing of a given order agreed with a second analysis for all 137 antiferromagnets in our tests, so it is as sure as the calculated order and structure."}, "notes": ["The values leave out spin–orbit coupling.", "The remaining notes are on the crystal's structure and ground state.", "r²SCAN binds trivalent Yb too weakly, by about 0.6 eV for each Yb atom beyond its usual error, and divalent YbCl₂ by 0.4, in our tests against measurement. It also puts Yb's filled 4f levels too high, which narrows the gap of a compound of divalent Yb or closes it.", "The ground state leaves out spin–orbit coupling, which may narrow or close its gap.", "Beside the open 4f shell of trivalent Ce, Eu or Yb, the gap in r²SCAN usually opens at the 4f levels, and was 4 to 8 times too narrow in our tests on five oxides.", "r²SCAN can choose the wrong magnetic order, or give one to a crystal that really has none."], "caution": "The crystal's structure or ground state is in some doubt; see the notes after the results.", "structure": {"cell": {"a": 6.056, "c": 14.709}, "sites": [["Ba", "6c", 0, 0, 0.2504], ["Yb", "3a", 0, 0, 0], ["Bi", "3b", 0, 0, 0.5], ["O", "18f", 0.0079, 0.4654, 0.2486]], "relaxed_in": "r²SCAN", "starting_structure": "a calculated one from the Materials Project"}, "values": {"is_altermagnet": false, "largest_spin_moment_within_a_sphere_μB": 0.93}, "ground_state": {"method": "r²SCAN", "program": "dft", "energy_above_hull_meV_per_atom": 0, "magnetic_order": "antiferromagnetic"}, "notes_on_the_results": {"notes": ["In the calculated order, spins are opposed in 2/3 of the Yb–Yb pairs at 6.02 Å and in 2/3 at 6.06 Å. The real crystal's pattern can be another.", "It isn't an altermagnet, since a translation takes one spin's atoms to the other's, which makes the two spins' bands the same at every k-point. None of the orders that were searched is one.", "The remaining notes are on the crystal's structure and ground state.", "A further run with spin–orbit coupling ended with markedly other moments than the ground state's, which may or may not be the coupling's doing."]}}